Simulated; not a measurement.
{"formula": "Ti2Pt2In", "space_group": "P4_2/mnm", "property": "relaxed structure and formation energy", "method": {"name": "r²SCAN", "program": "dft", "known_error": "On alloys and other crystals with few anions or none in our tests, it missed measured formation enthalpies by 0.05 eV per atom and volumes by 1.5% on average. Its competing phases and elements may have used any of our builds. Put on one zero, their energies agreed within 0.13 meV per atom in nine of ten, but about one magnetic run in fifty ended in another state."}, "notes": ["A learned potential took the relaxation's first steps, and DFT finished it. No distortion of lower symmetry was looked for, except any that an order of spins or orbitals brings, so the crystal may be unstable against one.", "The values with spin–orbit coupling rest on a further run, with no atom moved. All the others leave it out.", "The hull is built from a list of measured and predicted phases of these elements, in the same method. Most of those were relaxed by a learned potential and then loosely by DFT, which in a few left the potential's cell as it was.", "In our tests the cohesive energies of 22 transition metals missed by 0.4 eV per atom on average, and a compound carries its elements' errors in proportion.", "The states at the Fermi level are averaged over about 0.1 eV.", "A label such as Ti1 counts that element's sites, in the structure's order.", "The formation energy is relative to ω-Ti (lower in r²SCAN than its usual form), fcc Pt and tetragonal In.", "Our list of phases has no other structure of this formula, so none was compared."], "structure": {"cell": {"a": 7.279, "c": 6.455}, "sites": [["Ti", "4f", 0.147, 0.147, 0], ["Ti", "4g", 0.3168, 0.6832, 0], ["Pt", "8j", 0.3674, 0.3674, 0.2187], ["In", "4d", 0, 0.5, 0.25]], "relaxed_in": "r²SCAN", "before_relaxation": {"source": "a guess, made by putting other elements into another crystal's structure, and relaxing or resizing it with learned potentials", "space_group": "P4_2/mnm", "cell": {"a": 7.271, "c": 6.51}, "sites": [["Ti", "4f", 0.1445, 0.1445, 0], ["Ti", "4g", 0.3082, 0.6918, 0], ["Pt", "8j", 0.3671, 0.3671, 0.2129], ["In", "4d", 0, 0.5, 0.25]]}}, "values": {"formation_energy_eV_per_atom": -0.87, "energy_above_hull_meV_per_atom": 0, "cohesive_energy_eV_per_atom": 5.5, "band_gap_eV": 0.0, "states_at_fermi_level_per_eV_per_atom": 0.61, "unenhanced_sommerfeld_coefficient_mJ_per_K2_per_mol_of_atoms": 1.43, "density_g_per_cm3": 11.67, "volume_Å3_per_atom": 17.1, "magnetic_order": "none", "formation_energy_with_spin_orbit_eV_per_atom": -0.864, "band_gap_with_spin_orbit_eV": 0.0, "states_at_fermi_level_with_spin_orbit_per_eV_per_atom": 0.64, "dimensions_of_bonding": 3, "is_polar": false, "nearest_neighbours_Å": {"Ti–Pt": 2.63, "Pt–In": 2.85}, "neighbours": {"Ti1": "6 Pt (2 at 2.67 and 4 at 2.73 Å), 3 Ti (1 at 3.03 and 2 at 3.25 Å) and 4 In at 3.22 Å", "Ti2": "6 Pt (2 at 2.63 and 4 at 2.72 Å), 4 In at 3.11 Å and 2 Ti at 3.25 Å", "Pt": "6 Ti at 2.63 to 2.73 Å, 2 Pt at 2.73 and 2.82 Å and 2 In at 2.85 Å", "In": "4 Pt at 2.85 Å, 8 Ti (4 at 3.11 and 4 at 3.22 Å) and 2 In at 3.23 Å"}, "lowest_mixture_of_other_formulas": [{"formula": "TiPt", "space_group": "P2_1/m", "share_of_atoms": 0.56, "formation_energy_eV_per_atom": -1.005, "structure_is_by_analogy": true}, {"formula": "Ti3Pt2In3", "space_group": "P-62m", "share_of_atoms": 0.32, "formation_energy_eV_per_atom": -0.642, "structure_is_from": "Alexandria"}, {"formula": "PtIn2", "space_group": "Fm-3m", "share_of_atoms": 0.12, "formation_energy_eV_per_atom": -0.608, "structure_is_from": "the Materials Project"}], "energy_above_that_mixture_meV_per_atom": -28}, "notes_on_the_results": {"notes": ["The relaxed crystal is itself among the listed phases, one built by analogy with a form of Ti₂Ni₂In.", "No lower state came from starting with parallel or opposed spins."]}, "run_times": {"relaxation_and_ground_state": ["The learned potential PET-MAD, first guess at the structure, which DFT may not use (20 atoms): 11 s on 4 vCPUs (Intel Xeon).", "r²SCAN single point, 7 runs (20 atoms): from 20 s (128 k-points, light settings) to 80 s (36 k-points, spin-polarised) on 4 vCPUs (Intel Xeon), summing to 4.6 min.", "r²SCAN single point, 6 runs: from 9 s (20 atoms, 250 k-points) to 92 s (40 atoms, 4×4×4 k-mesh, spin-polarised, light settings) on 16 vCPUs, summing to 3.7 min.", "r²SCAN relaxation (20 atoms, 108 k-points, 5 steps): 11 s on 16 vCPUs (AMD EPYC).", "r²SCAN single point with band energies (20 atoms, 128 k-points, bands at 88 k-points): 42 s on 16 vCPUs (Intel Xeon).", "r²SCAN single point with density of states (20 atoms, 54 k-points, 432-point k-mesh for the density of states): 23 s on 16 vCPUs (Intel Xeon).", "r²SCAN+SOC single point with density of states (20 atoms, 54 k-points, 432-point k-mesh for the density of states): 27 s on 16 vCPUs (AMD EPYC).", "Together these used 1.8 vCPU-hours."]}}